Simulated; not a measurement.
{"material": "amorphous TeO₂", "defect": "Hf in place of Te", "method": "These results are calculated by density functional theory, in the hybrid HSE06 unless a key names another functional. The film is modelled by 6 periodic cells, with no surface, which were chosen from 8 for a low energy and a wide gap. First the learned potential PET-MAD-S 1.6 quenched them from the melt at about 50 K/ps, with springs to keep hot anions from pairing. r²SCAN then aged each by keeping whichever of over 100 local disturbances lowered it, and r²SCAN+rVV10 relaxed it to zero stress. Plain r²SCAN then relaxed its atoms once more. Each site is a random Te atom of a cell. The film only relaxes about the defect, and isn't melted or annealed with it, so an impurity that was there during growth may be bonded otherwise. Our plane-wave PAW DFT code relaxed each charge at fixed volume and spin, first in r²SCAN (500 eV) from distorted starts and from the neighbouring charges' structures, and then in HSE06 (450 eV) from the best of those, at Γ. Spin–orbit coupling and zero-point motion are left out. Charged cells have Kumagai and Oba's correction, and vertical levels that of Gake et al., both in our own code, with the film's dielectric constants from perturbation theory in r²SCAN, at Γ in one to three of its cells.", "known_error": "In our tests, mostly on vacancies, H and main-group guests in oxides and nitrides, a site's thermodynamic level in HSE06 moved by 0.05 eV in VASP at the same structures (root mean square), by 0.2 in a cell four times as large, and by 0.2 with 60% more starts, which moved a mean of six sites by 0.1. Most hardly moved, and a few by 1 eV or more. Those starts moved HSE06's vertical levels by 0.4 eV, and formation energies in both HSE06 and r²SCAN by 0.2, apart from two sites in Si₃N₄. Where we compared them, HSE06's gaps of such cells lay from about 1.5 eV under measured ones (SiO₂ and AlN) to about 1 over (Nb₂O₅), so whether a level near an edge is in a real film's gap isn't settled.", "check_against_measurements": "In HSE06, eleven vertical levels in amorphous oxides were 0.9 eV from measured absorption, photoemission and detrapping energies (root mean square), which misses our bar of 0.6, though an absorption also has the attraction that these leave out. The error in a change was 1.2 eV, against 2.1 for predicting none. HSE06's thermodynamic levels in two silicate glasses failed against redox potentials in melts: under 80% of pairs were in order, and changes were worse than predicting none. A melt compensates each charge and these cells don't, and the errors follow the defect's charge, by about 1 eV for each unit.", "definitions": "A level is the Fermi level at which two relaxed charges are equal in energy, whatever barrier lies between them. A vertical level keeps the atoms of its first charge, and has no attraction between electron and hole. Each method's edges are its own highest filled and lowest empty levels of the same cell with nothing added. They can be tail states, and they and the film's own traps can lie on the miscoordinated atoms that a fast quench leaves. U is the level at which a charge gains an electron less that at which it loses one. It is given only at sites where every carrier is on or beside the defect, and the spin on the Hf changes in both steps with no bond between anions made or broken, so its mean needn't be the difference of the mean levels. A carrier counts as spread if under about half of it lies in a sphere of 15 atoms' volume. So small a cell can't hold a shallow, hydrogen-like state. A state with no unpaired electron is spin-restricted. Each method has its own state of each charge, which is the lowest that it found, except that one with a spread carrier has to be 0.7 eV lower to count, and one with a carrier trapped elsewhere 0.5 eV. Charges that weren't tried can be lower, as the film itself can trap further carriers. A bond is any contact within 0.45 Å of the covalent radii's sum that no third atom bridges at over 80°. Formation energies have the Fermi level at the method's own valence edge, and exchange atoms with hcp Hf and trigonal Te. They leave out what the glass itself gained, where undoing the defect shows a gain. If the Hf held all the change, its formal valence would be the charge plus 4. An atom's spin or share is that in its Voronoi cell.", "charges_tried": ["+1", "0", "−1"], "site": "4 of 6", "place_angstrom": [4.22, 4.83, 5.76], "bonds_of_the_Te_that_was_there_in_r2scan": "O at 1.93, O at 2.01, O at 2.06, O at 2.11, O at 2.42 Å", "the_host_cells_atoms_by_number_of_bonds_in_r2scan": {"O": {"1": 3, "2": 59, "3": 6}, "Te": {"3": 8, "4": 15, "5": 11}}, "structure_before_relaxing_made_from_the_r2scan_host": {"lattice_angstrom": [[12.537, -0.058, 0.458], [-0.056, 11.544, 0.26], [0.458, 0.265, 11.559]], "positions_angstrom": {"O1": [10.78, 6.25, 7.0], "O2": [3.38, 7.62, 10.24], "O3": [12.35, 3.47, 6.59], "O4": [8.45, 5.75, 5.36], "O5": [10.99, 3.39, 11.59], "O6": [0.16, 9.71, 6.45], "O7": [2.92, 10.2, 11.82], "O8": [7.01, 1.0, 10.24], "O9": [11.35, 1.76, 4.79], "O10": [3.28, 4.28, 3.96], "O11": [6.28, 2.68, 6.14], "O12": [9.64, 2.76, 2.69], "O13": [7.9, 2.53, 0.79], "O14": [8.27, 0.73, 6.98], "O15": [9.73, 3.59, 6.33], "O16": [2.31, -0.44, 7.22], "O17": [4.28, 2.74, 9.45], "O18": [11.48, 2.67, 8.94], "O19": [4.43, 6.4, 12.42], "O20": [1.34, 10.95, 2.54], "O21": [1.52, 6.46, 3.62], "O22": [1.85, 5.16, 6.07], "O23": [5.46, 1.57, 0.75], "O24": [4.84, 11.61, 3.21], "O25": [7.72, 4.66, 2.72], "O26": [6.37, 2.29, 3.36], "O27": [4.58, 11.33, 9.63], "O28": [5.67, 8.5, 7.51], "O29": [2.14, 4.3, 10.76], "O30": [10.29, 7.3, 3.62], "O31": [10.35, 7.36, 0.86], "O32": [10.05, 8.6, 7.93], "O33": [11.82, 0.86, 2.49], "O34": [3.6, 8.21, 2.86], "O35": [6.98, 10.05, 10.44], "O36": [2.9, 8.18, 7.57], "O37": [4.67, 8.63, 0.32], "O38": [9.63, 0.25, 1.19], "O39": [6.56, 9.25, 3.88], "O40": [3.01, 2.3, 0.75], "O41": [5.58, 5.67, 7.06], "O42": [5.93, 11.35, 5.8], "O43": [8.91, 8.07, 10.22], "O44": [6.93, 10.94, 1.59], "O45": [7.34, 8.33, 0.96], "O46": [5.19, 3.94, 1.49], "O47": [10.16, 10.73, 6.66], "O48": [1.02, 9.2, 9.26], "O49": [8.82, 2.9, 9.76], "O50": [11.47, 10.47, 4.43], "O51": [7.74, 7.01, 8.02], "O52": [1.34, 2.24, 2.89], "O53": [12.22, 9.39, 1.2], "O54": [3.96, 9.32, 5.34], "O55": [3.1, 5.12, 8.42], "O56": [9.08, 9.53, 2.62], "O57": [1.91, 1.06, 9.57], "O58": [4.04, 6.66, 5.15], "O59": [2.25, 2.69, 7.28], "O60": [9.95, 11.22, 9.35], "O61": [6.67, 5.86, 0.29], "O62": [8.89, 8.91, 5.25], "O63": [5.78, 4.79, 4.5], "O64": [1.53, 4.6, 1.81], "O65": [11.48, 7.15, 9.66], "O66": [12.71, 0.88, 6.87], "O67": [0.73, 7.44, 10.99], "O68": [10.93, 4.95, 2.21], "Te69": [3.86, 4.52, 10.01], "Te70": [11.04, 2.03, 6.73], "Te71": [0.45, 0.61, 3.63], "Te72": [7.11, 2.78, 10.92], "Te73": [6.55, 11.16, 3.78], "Te74": [8.9, 10.4, 8.1], "Te75": [4.1, 9.6, 7.18], "Te76": [10.44, 2.04, 10.33], "Te77": [5.58, 5.74, 1.83], "Te78": [5.58, 11.17, 11.2], "Te79": [6.41, 1.03, 6.96], "Te80": [9.97, 0.86, 2.95], "Te81": [11.49, 6.75, 2.25], "Te82": [1.1, 4.16, 7.5], "Te83": [0.91, 10.87, 0.69], "Te84": [8.3, 8.12, 3.68], "Te85": [2.99, 7.88, 0.73], "Te86": [4.61, 2.18, 2.3], "Te87": [9.21, 4.03, 1.27], "Te88": [3.28, 1.3, 8.41], "Te89": [11.85, 8.58, 10.97], "Te90": [7.32, 3.64, 4.33], "Te91": [8.41, 10.08, 0.89], "Te92": [2.71, 7.94, 4.46], "Te93": [1.26, 2.94, 0.89], "Te94": [0.41, 11.0, 7.84], "Te95": [10.24, 5.22, 5.53], "Te96": [9.75, 6.88, 8.78], "Te97": [1.85, 7.46, 9.15], "Te98": [1.41, 4.57, 3.79], "Te99": [6.65, 7.13, 6.54], "Te100": [11.05, 9.24, 5.81], "Te101": [7.05, 8.03, 10.84], "Hf102": [4.22, 4.83, 5.76]}}, "gap_in_hse06_ev": 3.91, "gap_in_r2scan_ev": 3.1, "levels": [{"charges": "+1/0", "above_valence_edge_in_hse06_ev": 0.74, "below_conduction_edge_in_hse06_ev": 3.17, "above_valence_edge_in_r2scan_ev": 0.29, "notes_on_hse06": ["Here a carrier lies mainly on the film's atoms beyond the defect's first neighbours at charge +1, in a trap that the film has anyway or that the defect made."]}, {"charges": "0/−1", "above_valence_edge_in_hse06_ev": 2.54, "below_conduction_edge_in_hse06_ev": 1.37, "above_valence_edge_in_r2scan_ev": 1.94, "notes_on_hse06": ["Here a carrier lies mainly on the film's atoms beyond the defect's first neighbours at charge −1, in a trap that the film has anyway or that the defect made."]}], "states_in_hse06": [{"charge": "+1", "unpaired_electrons": 1, "carriers": "some trapped elsewhere in the film", "lowest_of_the_charges_tried_at_fermi_levels": "below 0.74 eV", "formation_energy_in_r2scan_ev": -8.34, "correction_included_in_hse06_ev": 0.11, "bonds_of_the_added_Hf": "O at 2.00, O at 2.12, O at 2.13, O at 2.14, O at 2.16, O at 2.21, O at 2.32 Å", "atoms_with_most_spin": [{"atom": "Te90", "spin": 0.3, "from_the_added_atom_angstrom": 3.7, "bonds": "O at 1.85, O at 1.94, O at 1.97, O at 1.99, O at 2.14 Å"}, {"atom": "O25", "spin": 0.2, "from_the_added_atom_angstrom": 4.8, "bonds": "Te at 1.94, Te at 2.22 Å"}, {"atom": "O11", "spin": 0.2, "from_the_added_atom_angstrom": 3.4, "bonds": "Te at 1.96, Te at 1.99 Å"}, {"atom": "O4", "spin": 0.11, "from_the_added_atom_angstrom": 4.4, "bonds": "Te at 1.92, Te at 2.14 Å"}], "unpaired_electrons_tried_in_either_method": [1], "starts": {"HSE06": 3, "r²SCAN": 19}, "largest_force_ev_per_angstrom": 0.03, "relaxed_positions_of_atoms_that_moved_over_0.15_angstrom": {"O1": [10.59, 6.68, 6.51], "O2": [3.29, 7.0, 9.84], "O3": [12.01, 3.67, 7.01], "O4": [8.29, 5.42, 5.44], "O5": [11.07, 3.4, 11.3], "O6": [-0.25, 10.71, 6.32], "O7": [3.18, 10.11, 12.16], "O8": [6.89, 1.32, 10.38], "O9": [11.42, 2.03, 4.84], "O11": [6.8, 3.04, 6.24], "O12": [9.6, 2.72, 2.37], "O13": [7.96, 2.8, 0.16], "O14": [7.83, 0.96, 7.59], "O15": [9.4, 3.02, 6.37], "O16": [2.53, -0.48, 6.25], "O17": [4.56, 3.01, 9.24], "O18": [12.21, 1.57, 9.46], "O19": [4.49, 6.26, 12.66], "O22": [1.73, 4.75, 5.95], "O23": [5.68, 1.48, 1.22], "O24": [4.76, 11.69, 3.55], "O25": [7.59, 4.75, 2.8], "O26": [6.26, 2.28, 3.74], "O27": [4.68, 11.66, 9.76], "O28": [5.43, 8.34, 7.5], "O29": [2.48, 4.42, 10.58], "O30": [10.0, 6.92, 3.75], "O31": [10.26, 7.61, 1.01], "O32": [9.86, 8.89, 7.96], "O33": [11.82, 1.1, 2.47], "O36": [2.6, 8.3, 7.31], "O37": [4.78, 8.4, 0.36], "O38": [9.81, 0.01, 1.26], "O39": [6.34, 9.3, 3.83], "O40": [3.3, 2.34, 0.72], "O41": [5.47, 5.54, 7.21], "O42": [5.65, 10.9, 6.14], "O43": [8.92, 7.9, 10.27], "O44": [7.11, 10.97, 1.14], "O46": [5.37, 3.85, 1.69], "O47": [9.61, 11.07, 6.59], "O48": [1.19, 8.9, 9.53], "O49": [9.79, 2.7, 8.87], "O50": [11.05, 10.82, 4.33], "O52": [1.51, 2.22, 2.74], "O53": [12.46, 9.35, 1.17], "O54": [3.95, 9.21, 5.21], "O55": [3.07, 5.16, 8.03], "O56": [8.89, 9.51, 2.73], "O57": [2.48, 1.15, 8.54], "O58": [3.65, 6.65, 5.25], "O59": [3.29, 2.93, 6.69], "O60": [9.77, 11.28, 9.45], "O62": [8.63, 8.91, 5.32], "O63": [5.65, 4.79, 4.63], "O64": [1.66, 4.61, 1.68], "O65": [11.48, 7.33, 9.55], "O66": [13.43, 1.59, 6.87], "O67": [0.39, 7.18, 11.32], "O68": [11.14, 4.94, 1.87], "Te69": [4.0, 5.03, 9.65], "Te71": [0.49, 0.81, 3.5], "Te72": [6.61, 2.96, 11.38], "Te73": [6.32, 11.11, 4.41], "Te74": [8.59, 10.66, 8.21], "Te75": [4.13, 9.74, 6.99], "Te76": [10.59, 1.7, 10.27], "Te77": [5.74, 5.68, 2.01], "Te78": [5.9, 11.26, 11.3], "Te79": [8.05, 2.8, 7.73], "Te81": [11.6, 6.75, 1.99], "Te82": [1.42, 3.42, 7.27], "Te83": [1.16, 10.78, 0.72], "Te84": [7.99, 8.19, 3.76], "Te85": [3.16, 7.74, 0.96], "Te86": [4.63, 2.13, 2.68], "Te87": [9.49, 4.0, 1.0], "Te88": [4.3, 1.48, 8.17], "Te90": [7.23, 3.84, 4.47], "Te91": [8.59, 9.92, 0.87], "Te93": [1.6, 3.03, 0.63], "Te94": [1.09, 11.52, 7.65], "Te95": [10.18, 5.6, 5.11], "Te96": [9.72, 7.14, 8.66], "Te97": [1.82, 7.3, 8.67], "Te99": [6.47, 7.01, 6.66], "Te100": [10.82, 9.75, 5.9], "Hf102": [3.95, 4.79, 5.91]}}, {"charge": "0", "unpaired_electrons": 0, "lowest_of_the_charges_tried_at_fermi_levels": "above 0.74 eV and below 2.54 eV", "formation_energy_in_r2scan_ev": -8.05, "bonds_of_the_added_Hf": "O at 2.00, O at 2.11, O at 2.12, O at 2.14, O at 2.17, O at 2.25, O at 2.33 Å", "unpaired_electrons_tried_in_either_method": [0], "starts": {"HSE06": 1, "r²SCAN": 11}, "largest_force_ev_per_angstrom": 0.034, "relaxed_positions_of_atoms_that_moved_over_0.15_angstrom": {"O1": [10.71, 6.76, 6.53], "O2": [3.28, 6.99, 9.81], "O3": [12.0, 3.69, 7.03], "O4": [8.34, 5.6, 5.47], "O5": [11.07, 3.42, 11.31], "O6": [-0.26, 10.72, 6.3], "O7": [3.17, 10.15, 12.17], "O8": [6.9, 1.32, 10.38], "O9": [11.36, 2.07, 4.86], "O11": [6.69, 3.0, 6.33], "O12": [9.56, 2.77, 2.37], "O13": [7.95, 2.81, 0.17], "O14": [7.82, 0.93, 7.61], "O15": [9.35, 3.05, 6.42], "O16": [2.52, -0.48, 6.21], "O17": [4.58, 3.0, 9.22], "O18": [12.24, 1.58, 9.47], "O19": [4.51, 6.25, 12.53], "O20": [1.18, 10.95, 2.61], "O22": [1.76, 4.71, 5.91], "O23": [5.65, 1.47, 1.18], "O24": [4.73, 11.65, 3.49], "O25": [7.5, 4.76, 2.69], "O26": [6.2, 2.25, 3.7], "O27": [4.71, 11.65, 9.72], "O28": [5.44, 8.35, 7.45], "O29": [2.46, 4.41, 10.53], "O30": [10.05, 7.0, 3.75], "O31": [10.27, 7.62, 0.99], "O32": [9.9, 8.91, 7.97], "O33": [11.77, 1.15, 2.48], "O36": [2.61, 8.29, 7.28], "O37": [4.79, 8.43, 0.32], "O38": [9.74, 0.06, 1.3], "O39": [6.35, 9.26, 3.81], "O40": [3.25, 2.3, 0.65], "O41": [5.5, 5.56, 7.19], "O42": [5.64, 10.9, 6.08], "O43": [8.94, 7.88, 10.25], "O44": [7.06, 10.95, 1.2], "O46": [5.3, 3.83, 1.65], "O47": [9.59, 11.08, 6.6], "O48": [1.19, 8.88, 9.49], "O49": [9.81, 2.69, 8.88], "O50": [11.01, 10.87, 4.33], "O52": [1.49, 2.2, 2.7], "O53": [12.44, 9.37, 1.12], "O54": [3.95, 9.2, 5.17], "O55": [3.11, 5.16, 7.99], "O56": [8.91, 9.5, 2.74], "O57": [2.5, 1.15, 8.51], "O58": [3.68, 6.61, 5.23], "O59": [3.32, 2.91, 6.68], "O60": [9.79, 11.29, 9.46], "O62": [8.62, 8.91, 5.32], "O63": [5.71, 4.72, 4.63], "O64": [1.68, 4.59, 1.66], "O65": [11.49, 7.29, 9.54], "O66": [13.44, 1.61, 6.85], "O67": [0.4, 7.19, 11.31], "O68": [11.11, 4.97, 1.88], "Te69": [4.0, 5.03, 9.63], "Te71": [0.44, 0.82, 3.49], "Te72": [6.6, 2.96, 11.36], "Te73": [6.31, 11.09, 4.34], "Te74": [8.59, 10.67, 8.24], "Te75": [4.15, 9.74, 6.94], "Te76": [10.61, 1.71, 10.27], "Te77": [5.8, 5.64, 2.02], "Te78": [5.88, 11.25, 11.27], "Te79": [7.94, 2.79, 7.73], "Te81": [11.61, 6.77, 1.99], "Te82": [1.43, 3.41, 7.25], "Te83": [1.14, 10.81, 0.72], "Te84": [8.02, 8.17, 3.76], "Te85": [3.19, 7.69, 0.92], "Te86": [4.59, 2.1, 2.65], "Te87": [9.46, 4.03, 0.98], "Te88": [4.31, 1.48, 8.12], "Te91": [8.57, 9.95, 0.9], "Te93": [1.57, 3.03, 0.59], "Te94": [1.1, 11.53, 7.62], "Te95": [10.19, 5.68, 5.15], "Te96": [9.74, 7.14, 8.63], "Te97": [1.82, 7.29, 8.63], "Te98": [1.47, 4.48, 3.64], "Te99": [6.5, 7.02, 6.61], "Te100": [10.8, 9.77, 5.9], "Hf102": [4.02, 4.75, 5.89]}}, {"charge": "−1", "unpaired_electrons": 1, "carriers": "some trapped elsewhere in the film", "lowest_of_the_charges_tried_at_fermi_levels": "above 2.54 eV", "formation_energy_in_r2scan_ev": -6.12, "correction_included_in_hse06_ev": -0.07, "bonds_of_the_added_Hf": "O at 2.12, O at 2.13, O at 2.17, O at 2.20, O at 2.22, O at 2.24, O at 2.24, O at 2.35 Å", "atoms_with_most_spin": [{"atom": "Te79", "spin": 0.56, "from_the_added_atom_angstrom": 3.6, "bonds": "O at 1.86, O at 1.92 Å"}, {"atom": "O11", "spin": 0.16, "from_the_added_atom_angstrom": 2.2, "bonds": "Te at 1.86, Hf at 2.24 Å"}], "other_minima": [{"uncorrected_energy_over_this_in_hse06_ev": 0.18, "unpaired_electrons": 1}, {"uncorrected_energy_over_this_in_hse06_ev": 0.3, "unpaired_electrons": 1}], "unpaired_electrons_tried_in_either_method": [1], "starts": {"HSE06": 3, "r²SCAN": 15}, "largest_force_ev_per_angstrom": 0.041, "relaxed_positions_of_atoms_that_moved_over_0.15_angstrom": {"O1": [10.66, 6.66, 6.6], "O2": [3.32, 6.82, 9.98], "O3": [12.34, 3.68, 6.45], "O4": [8.38, 5.69, 5.19], "O5": [10.95, 3.68, 11.36], "O6": [-0.4, 10.54, 6.56], "O7": [3.25, 10.21, 12.39], "O9": [11.31, 1.97, 4.75], "O10": [3.32, 4.09, 4.05], "O11": [5.45, 2.9, 6.55], "O12": [9.87, 2.87, 2.47], "O14": [7.78, 1.39, 7.14], "O15": [9.78, 3.84, 6.32], "O16": [2.33, -0.5, 6.69], "O18": [11.14, 3.06, 8.75], "O19": [4.38, 6.32, 12.76], "O20": [1.24, 10.93, 2.85], "O21": [1.74, 6.38, 3.48], "O23": [5.57, 1.49, 0.96], "O24": [4.85, 11.66, 3.48], "O26": [6.43, 2.28, 3.51], "O27": [4.59, 11.53, 9.87], "O28": [5.55, 8.37, 7.53], "O29": [2.31, 4.25, 10.68], "O30": [10.07, 7.28, 3.59], "O31": [10.26, 7.88, 0.95], "O32": [9.67, 9.04, 7.96], "O36": [2.84, 8.12, 7.42], "O37": [4.75, 8.43, 0.43], "O38": [9.73, 0.18, 1.1], "O39": [6.37, 9.22, 3.85], "O40": [3.03, 2.07, 0.81], "O41": [5.64, 5.5, 7.2], "O42": [5.7, 10.86, 6.16], "O44": [7.03, 10.95, 1.24], "O46": [5.29, 3.87, 1.61], "O47": [9.46, 11.15, 6.48], "O48": [1.39, 8.86, 9.57], "O49": [8.61, 3.08, 9.77], "O50": [11.11, 10.81, 4.48], "O53": [12.56, 9.38, 1.28], "O55": [3.26, 4.93, 8.15], "O56": [8.89, 9.63, 2.7], "O57": [2.13, 1.11, 8.98], "O59": [2.84, 2.84, 6.56], "O60": [9.66, 11.84, 9.18], "O62": [8.64, 8.88, 5.29], "O64": [1.69, 4.5, 1.75], "O65": [11.51, 7.6, 9.5], "O66": [12.95, 1.5, 7.32], "O67": [0.33, 7.25, 11.34], "O68": [10.92, 5.17, 1.96], "Te69": [3.92, 4.77, 9.9], "Te70": [10.99, 2.34, 6.67], "Te71": [0.3, 0.76, 3.71], "Te72": [7.02, 2.85, 11.15], "Te73": [6.37, 11.0, 4.39], "Te74": [8.4, 11.15, 8.08], "Te75": [4.22, 9.7, 7.06], "Te76": [10.29, 2.28, 10.18], "Te77": [5.62, 5.68, 1.97], "Te78": [5.88, 11.23, 11.46], "Te79": [7.02, 3.11, 7.53], "Te80": [9.95, 0.92, 2.8], "Te81": [11.46, 6.98, 2.1], "Te82": [1.32, 3.73, 7.24], "Te83": [1.19, 10.86, 0.98], "Te85": [3.11, 7.86, 1.1], "Te86": [4.73, 2.09, 2.55], "Te87": [9.34, 4.16, 1.17], "Te88": [3.91, 1.28, 8.42], "Te89": [12.1, 8.71, 10.97], "Te90": [7.36, 3.8, 4.33], "Te91": [8.55, 9.95, 0.85], "Te92": [2.72, 7.76, 4.63], "Te93": [1.39, 2.87, 0.83], "Te94": [0.76, 11.42, 7.91], "Te95": [10.25, 5.46, 5.3], "Te96": [9.7, 7.28, 8.67], "Te97": [1.93, 7.23, 8.77], "Te98": [1.54, 4.51, 3.71], "Te99": [6.53, 7.02, 6.59], "Te100": [10.68, 9.69, 6.0], "Hf102": [4.09, 4.58, 5.98]}}]}